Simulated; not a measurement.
{"formula": "PNF2", "space_group": "Cmc2_1", "property": "point defect", "of": {"defect": "S on F's site"}, "method": {"name": "r²SCAN+rVV10 supercell at one k-point, searched from several starting structures in PBEsol, corrected for its size, and set against HSE06's band edges", "program": "VASP 6.6.1, with our DFT code for the band edges and the permittivity, and pydefect 0.10.1 for the correction", "known_error": "Twenty-four acceptors' levels were 0.26 eV from measured ones on average, and mostly too deep; formation energies were 0.5 eV off for Schottky and Frenkel pairs, nearly all in halides, and a like calculation of neutral oxygen vacancies was 0.8 eV off."}, "notes": ["Charges from +1 to −1 were calculated, in a supercell of 64 atoms whose images lie 9.8 Å apart. There, at one mean-value k-point, away from Γ, VASP relaxed ten defect structures with PBEsol, and then, with r²SCAN+rVV10, the best at each charge that the defect held. A relaxation stops, often at its first step in the second functional, once it is predicted to gain under 4 meV more in the first or 8 meV in the second, and that gain is counted. One that runs out of steps may have up to 50 meV left. The size correction (after Kumagai and Oba) uses a static permittivity of 2.6 to 4.9 by axis.", "The remaining notes are on the crystal's structure and ground state.", "The gap of a halide in r²SCAN+rVV10 is typically 25 to 35% too narrow, by our tests."], "caution": "Some of these results are doubtful; see the notes after them.", "structure": {"cell": {"a": 8.373, "b": 5.143, "c": 4.907}, "sites": [["P", "4a", 0, 0.144, 0], ["N", "4a", 0, 0.0999, 0.3135], ["F", "8b", 0.1399, 0.3279, 0.9304]], "relaxed_in": "r²SCAN+rVV10", "starting_structure": "a calculated one from the Materials Project"}, "values": {"host_band_gap_eV": 7.66, "stable_charges": [1, 0, -1], "transition_levels": [{"charges": "+1/0", "above_valence_band_eV": 1.95, "below_conduction_band_eV": 5.71}, {"charges": "0/-1", "above_valence_band_eV": 3.31, "below_conduction_band_eV": 4.36}], "formation_energy_with_fermi_level_at_valence_band_top_eV": {"+1": 0.07, "0": 2.02, "-1": 5.33}, "formation_energy_with_fermi_level_in_mid_gap_eV": 1.5, "growth_for_these_energies": {"favours_the_defect": "most", "chemical_potentials_from_elements_at_0_K_eV": {"S": -0.41, "F": -3.41}, "in_equilibrium_with": ["N₂ gas at 1000 K and 1 bar", "elemental P", "solid PSF₃ (structure by analogy)"]}, "unpaired_electrons": {"+1": 0, "0": 1, "-1": 0}, "capture_of_a_carrier": {"charge_before": 0, "captures": "electron", "zero_phonon_line_eV": 4.36, "relaxation_energy_eV": 0.98, "mean_phonon_energy_meV": 85, "huang_rhys_factor": 11.4, "classical_barrier_to_nonradiative_capture_eV": 2.92, "emission_peak_if_radiative_eV": 3.38, "emission_width_at_300_K_eV": 0.71}}, "ground_state": {"method": "r²SCAN+rVV10", "program": "our DFT code", "energy_above_hull_meV_per_atom": 0, "magnetic_order": "none"}, "notes_on_the_results": {"notes": ["Aligned by the mean electrostatic potential, HSE06's valence-band top lies 0.71 eV below r²SCAN+rVV10's, and its conduction-band bottom 0.42 eV above r²SCAN+rVV10's, whose gap is 6.52 eV with the supercell's settings. Unless it is said below, a deep level stays put while those edges move, so its depth changes by that edge's shift.", "At a charge of −1, it has 1 P at 1.91 Å, where F had 1 P at 1.54 Å, and lies 0.4 Å off the site. At a charge of 0, with one unpaired electron and 74% of the atoms' spin on one S, it has 1 P at 2.02 Å, where F had 1 P at 1.54 Å, and lies 0.4 Å off the site. At a charge of +1, it has 1 N at 1.76 Å, where F had 1 P at 1.54 Å (of which 1 P is now 2.16 Å away), and lies 0.9 Å off the site, and one F atom has moved 0.8 Å towards the defect's site.", "At a charge of 0 the defect can capture an electron from the conduction-band bottom, which frees 4.36 eV. The atoms then move, by 3.1 amu^½ Å in mass-weighted distance, and give 0.98 eV to phonons, so the emission peaks at 3.38 eV. Of that relaxation, 0.30 eV is the correction for the cell's size, mostly for the ions' polarisation beyond it. The motion and its forces are only those within the cell. By the forces that set off that motion, the phonons' mean energy is 85 meV, and so the Huang–Rhys factor is 11. That makes the band 0.68 eV wide at half its height in the cold, and 0.71 eV at 300 K. The two states' parabolas cross 2.9 eV up, which is the classical barrier to capture without light. Any error in HSE06's gap passes into these energies. Stiff modes rule the phonons' mean energy, so the Huang–Rhys factor is a lower bound. The electron is taken from its band's edge, though by this method it first traps itself in this crystal, by 1.86 eV, which would lower the zero-phonon line by as much. In our tests in GaN, this method's emission peaks were 0.15 to 0.9 eV too low.", "F₂ and N₂ are taken as no richer than at 1000 K and 1 bar, and all else is at 0 K. With the Fermi level less than 2.33 eV below the conduction-band bottom its energy is below zero, so it would form until it had pushed the Fermi level back.", "Only the nearest neighbours are listed, so longer bonds may be left out. HSE06 often makes so wide a gap too narrow, by a few tenths of an eV or, in the widest, by over 2 eV, so levels may lie further from one edge or both than is given, and one just inside the true gap may be missed. The edges' error also passes into the formation energies of charged states, and of those with a shallow or localised carrier."]}, "run_times": {"this_property": ["Our DFT code, r²SCAN single point, 2 runs (8 atoms): 6 s (96 k-points) and 10 s (392 k-points) on 4 vCPUs (AMD EPYC).", "Our DFT code, r²SCAN single point with band energies, 2 runs (8 atoms, 96 k-points): 6 s (bands at 12 k-points) and 12 s (bands at 113 k-points) on 4 vCPUs (AMD EPYC).", "Our DFT code, HSE06 single point with band energies (8 atoms, 64 k-points, bands at 3 k-points): 26 s on 16 vCPUs (AMD EPYC).", "Our DFT code, r²SCAN single point with band energies (8 atoms, 180 k-points, bands at 4 k-points): 5 s on 4 vCPUs (AMD EPYC).", "Our DFT code, r²SCAN DFPT Γ-point phonons, permittivity and Born charges with their ground state (8 atoms, 96 k-points, further k-points of its own for the field's response): 13 s on 16 vCPUs (AMD EPYC).", "pydefect, finite-size charge corrections, 11 runs: 2 s each on 4 vCPUs (AMD EPYC), summing to 22 s.", "Its runs, timed or not, include those on the perfect crystal, and any on an element, but not those behind its hull of competing phases."]}}